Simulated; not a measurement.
{"formula": "CaGe2S4", "space_group": "Pnma", "property": "effective masses", "method": {"name": "r²SCAN without spin–orbit coupling or phonons, as the bare bands' conductivity masses, averaged over each edge's carriers at 300 K", "program": "The DFT code and BoltzTraP2 26.3.1", "known_error": "In our tests against HSE06 with spin–orbit coupling, r²SCAN's mean masses were 8% off for the electrons of 12 semiconductors and 13% off for the holes of nine, which were mostly too light."}, "notes": ["A carrier's mass is the harmonic mean over directions.", "The distance to the next band is the least at one k-point, among the states within 0.1 eV of the edge.", "Coordinates of k are in the reciprocal axes of the conventional cell.", "The remaining notes are on the crystal's structure and ground state.", "The gap in r²SCAN is typically 20 to 30% too narrow, by our tests."], "values": {"electron_mass_mₑ": 0.73, "electron_masses_by_direction_mₑ": {"along c": 0.47, "along b": 0.81, "along a": 1.3}, "electron_density_of_states_mass_mₑ": 1.3, "effective_density_of_conduction_states_at_300_K_per_cm3": 3.7e+19, "conduction_bottom_at": "near k = (0, 0, 0.3)", "distance_to_the_next_conduction_band_eV": 0.12, "hole_mass_mₑ": 1.2, "hole_masses_by_direction_mₑ": {"along a": 0.69, "along c": 1.2, "along b": 3.8}, "hole_density_of_states_mass_mₑ": 1.3, "effective_density_of_valence_states_at_300_K_per_cm3": 3.8e+19, "valence_top_at": "Γ", "distance_to_the_next_valence_band_eV": 0.1}, "structure": {"cell": {"a": 13.712, "b": 7.976, "c": 6.215}, "sites": [["Ca", "4c", 0.2297, 0.25, 0.4836], ["Ge", "4a", 0, 0, 0], ["Ge", "4c", 0.4136, 0.25, 0.9038], ["S", "4c", 0.0624, 0.25, 0.7423], ["S", "4c", 0.4119, 0.25, 0.2574], ["S", "8d", 0.1612, 0.5313, 0.2523]], "relaxed_in": "r²SCAN", "starting_structure": "a calculated one from the Alexandria database"}, "ground_state": {"method": "r²SCAN", "program": "dft", "energy_above_hull_meV_per_atom": 59, "magnetic_order": "none"}, "run_times": {"this_property": ["r²SCAN single point with band energies, 6 runs (28 atoms, 18 k-points): from 16 s (bands at 24 k-points) to 69 s (bands at 320 k-points) on 16 vCPUs (AMD EPYC), summing to 4.5 min.", "r²SCAN single point with band energies (28 atoms, 18 k-points, bands at 2 k-points): 25 s on 4 vCPUs (AMD EPYC).", "BoltzTraP2, band interpolation and Boltzmann transport (28 atoms, 8 bands, 523 irreducible k-points): 7 s on 4 vCPUs (AMD EPYC).", "Together these used 73 vCPU-minutes."]}}